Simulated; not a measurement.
{"formula": "Na2CdSnS4", "space_group": "I-4", "property": "the gap and the moments in a hybrid functional", "method": {"name": "a hybrid functional, starting from the crystal as relaxed in r²SCAN+rVV10", "program": "dft", "settings": {"hybrid": "r2SCAN0"}, "run_in": "r²SCAN0", "as_run": ["The DFT code calculated the crystal as relaxed in r²SCAN+rVV10, with no atom moved, in r²SCAN0, which has 25% exact exchange at every range, with the rest of exchange and correlation from r²SCAN."], "in_general": "Bands and any moments are made self-consistent in the hybrid from the ground state's magnetic order, with atoms held and without spin–orbit coupling. The less a crystal screens, the more exact exchange it needs. In our tests against 125 nonmagnetic solids' measured gaps, HSE06 was mostly nearer where PBE0 gave under 5 eV, which averaged 0.5 too wide. PBE0 was nearer above. Beyond 6.5 eV both fell short. The DFT code gives the levels and the moments, and our own scripts find the band edges among them."}, "notes": ["The DFT code calculated the crystal as relaxed in r²SCAN+rVV10, with no atom moved, in r²SCAN0, which has 25% exact exchange at every range, with the rest of exchange and correlation from r²SCAN."], "structure": {"cell": {"a": 6.538, "c": 9.685}, "sites": [["Na", "2a", 0, 0, 0], ["Na", "2c", 0, 0.5, 0.25], ["Cd", "2b", 0, 0, 0.5], ["Sn", "2d", 0, 0.5, 0.75], ["S", "8g", 0.2122, 0.2657, 0.6243]], "relaxed_in": "r²SCAN+rVV10", "starting_structure": "a calculated one from the Materials Project"}, "values": {"band_gap_by_r²SCAN0_in_eV": 3.92}, "notes_on_the_results": {"notes": ["Band gap (r²SCAN0): 3.92 eV, direct, at Γ. r²SCAN+rVV10's own gap is 2.37 eV, and direct."]}, "run_times": {"this_calculation": ["r²SCAN0 single point with band energies (8 atoms, 48 k-points, bands at 3 k-points): 30 s on 16 vCPUs (AMD EPYC)."]}}